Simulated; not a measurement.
{"formula": "CsMgCl3·6H2O", "space_group": "C2/c", "property": "surface energy and band edges", "of": {"face": "(1 0 0)", "terminations": ["ClH, with H at 0.70 Å beneath it as cut", "ClH, with H at 0.70 Å beneath it as cut"]}, "method": {"name": "r²SCAN on a slab", "program": "dft"}, "notes": ["The cut isn't flat, but goes round some atoms.", "The slab's two sides end in the same planes, but their atoms may lie differently, so its energy and stress are their means, and any pair of numbers has one for each.", "The slab is bare and stoichiometric. A learned potential (PET-OMat) chose its cut and starting positions, from which r²SCAN relaxed it, with its middle held.", "The remaining notes are on the crystal's structure and ground state.", "The gap in r²SCAN is typically 20 to 30% too narrow, by our tests."], "caution": "Some of these results are doubtful; see the notes after them.", "structure": {"cell": {"a": 9.462, "b": 9.666, "c": 13.523, "beta": 90.35}, "sites": [["Cs", "4e", 0, 0.4818, 0.25], ["Mg", "4a", 0, 0, 0], ["O", "8f", 0.0842, 0.1887, 0.9623], ["O", "8f", 0.0971, 0.0107, 0.137], ["O", "8f", 0.1805, 0.093, 0.4441], ["H", "8f", 0.0519, 0.2814, 0.9793], ["H", "8f", 0.1244, 0.0708, 0.6748], ["H", "8f", 0.1404, 0.1997, 0.9027], ["H", "8f", 0.146, 0.0891, 0.1669], ["H", "8f", 0.1962, 0.1426, 0.3825], ["H", "8f", 0.2262, 0.4295, 0.5298], ["Cl", "4b", 0, 0.5, 0], ["Cl", "8f", 0.2331, 0.2487, 0.7547]], "relaxed_in": "r²SCAN", "starting_structure": "a measured one from the Crystallography Open Database", "slab": {"atoms": 230, "thickness_A": 23.7, "surface_cell": {"a": 9.67, "b": 13.52, "gamma": 90.0}}}, "values": {"mean_surface_energy_J_per_m2": null, "ionisation_energy_eV": null, "electron_affinity_eV": null}, "ground_state": {"method": "r²SCAN", "program": "dft", "energy_above_hull_meV_per_atom": 0, "magnetic_order": "none"}, "notes_on_the_results": {"notes": ["More than 3.5 Å below the face, neighbouring atoms move 0.7 Å against each other as the slab relaxes, so it may no longer be a piece of this crystal. So its figures are unreliable, and none is given as a value.", "The cut breaks 3.1 Cs–Cl (3.41 Å) bonds per nm², besides 6.1 H–Cl (2.24 to 2.27 Å) contacts and 3.1 H···Cl (2.28 Å) hydrogen bonds, for the two new faces together.", "The remaining notes are on the crystal's structure and ground state.", "The crystal's relaxation began in space group P1 with 46 atoms in the primitive cell, and ended within 0.03 Å of the higher symmetry of space group C2/c."], "on_the_method": {"known_error": "None applies, since it gives no value."}}, "run_times": {"this_property": ["The learned potential PET-OMat, first guess at the structure, which DFT may not use (46 atoms): 21 s on 4 vCPUs (AMD EPYC).", "The learned potential PET-OMat, screening and relaxations of candidate slabs, 5 runs: from 3.5 min (at most 128 atoms, 1 face) to 19 min (at most 200 atoms, 9 faces) on 16 vCPUs, summing to 50 min.", "r²SCAN single point, 27 runs: from 13 s (92 atoms, 2 k-points, cell with vacuum) to 5.5 min (138 atoms, 32 k-points, cell with vacuum) on 16 vCPUs (AMD EPYC), summing to 39 min.", "r²SCAN relaxation in a fixed cell, 8 runs (cell with vacuum): from 53 s (92 atoms, 6 k-points, 7 steps) to 6.4 min (230 atoms, 4 k-points, 8 steps) on 16 vCPUs, summing to 17 min.", "r²SCAN single point with band energies, 5 runs: from 10 s (46 atoms, 12 k-points, bands at 1 k-point) to 4.8 min (230 atoms, 6 k-points, bands at 14 k-points, cell with vacuum) on 16 vCPUs (AMD EPYC), summing to 14 min.", "r²SCAN single point with band energies (46 atoms, 8 k-points, bands at 1 k-point): 20 s on 4 vCPUs (AMD EPYC).", "HSE06 single point with band energies (46 atoms, 8 k-points, bands at 3 k-points): 37 s on 16 vCPUs (AMD EPYC).", "HSE06 single point, 3 runs (92 atoms, cell with vacuum): from 62 s (4 k-points) to 75 s (2 k-points) on 16 vCPUs (AMD EPYC), summing to 3.3 min.", "Together these used 33 vCPU-hours.", "These runs were for 7 cuts of its faces together."]}}